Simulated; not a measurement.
{"step": "SiH2OCH3* → CH3O* + SiH2*", "face": "HfSi(210)", "about": "Part of a network of reactions for the thermal atomic layer deposition of HfSi on itself. The slab was cut from the crystal at rev-vdW-DF2's lattice (a = 6.878, b = 3.778, c = 5.234 Å), and is 6.0 Å thick, with its lowest 42% of atoms held and Si outermost. In rev-vdW-DF2 it had the lowest surface energy of 39 endings of 9 low-index faces that aren't polar, each in its smallest cell, at chemical potentials midway between those of the film's equilibria with its two neighbouring solids. In rev-vdW-DF2's tests of this slab with Cl, CO and an adatom, a finer k-mesh than the energies' moved an energy of adsorption by up to 0.004 eV (0.2%), a wider cell (where the site was the same) by 0.009 eV (0.5%), and more held layers by 0.07 eV (4.1%), where the percentages are of those energies' mean size.", "method": "Plane-wave PAW DFT in our DFT code. rev-vdW-DF2 made the structures and vibrations, from starts that learned potentials proposed, and r²SCAN+rVV10, optB88-vdW and RPBE are single points on those structures. optB88-vdW is close kin to rev-vdW-DF2, so their agreement shows little, and RPBE has no dispersion, so it binds large fragments too weakly. A star marks what is adsorbed. Each fragment is alone in its cell on a clean face, where a film that grows is crowded and rough. Energies are electronic, with no zero-point energy unless they say so. The slab is Hf24Si24, with its lowest 20 atoms held, in a cell of 1.07 nm² by 22.5 Å, with a dipole correction. Its k-mesh is 2×2 shifted for structures and 3×3 for energies, which are extrapolated from a Gaussian smearing of 0.2 eV. Each energy had a search for lower electronic states. rev-vdW-DF2's also tested for a magnet, and the other methods have spin only where it found one. Wavenumbers are with the slab held still, so by the reduced mass the stretch of a bond to one of its atoms is too low, by up to about half where that atom is much the lighter. Reactants and products are each at their lowest found, and apart, from runs that aren't among those timed here. Atoms count as bonded within 1.22 times the sum of their covalent radii plus 0.1 Å, and hollows of different stacking aren't told apart.", "search": "The learned potential PET-MAD began 18 scans and 40 guesses with the bonds half made, and refined the lowest, which it also tried at 24 other places. Another learned potential climbed from 32 copies of the lowest tops. DFT tried 4 of the lowest paths, and a lower one may exist. Moves between sites and conformers are taken to be faster than the step. One calculator jumped between all these structures, which is the likely cause of any warning on its trajectory's energy.", "known_errors": ["Against 15 barriers of small molecules on Ru, Rh, Ir and NiAl, derived from measurements (three are those of functionals that match molecular beams, one of them RPBE), the mean absolute error was 0.41 eV (46% of the mean size) in rev-vdW-DF2, 0.50 (55%) in r²SCAN+rVV10, 0.35 (39%) in optB88-vdW and 0.16 (18%) in RPBE. On average rev-vdW-DF2 put the 7 from the gas 0.56 eV (77%) too low, the 5 splittings on the surface 0.29 eV (31%) too low and the 3 recombinations 0.28 eV (22%) too high. In rev-vdW-DF2, 29 differences between them of over 0.2 eV (0.87 on average) were 58% off, and 86% had the right sign. So rev-vdW-DF2 missed our pass mark (0.2 eV and 25%, with differences under 50% off and 85% right in sign). RPBE met it. Trends between faces are barely tested. No measured case had a halogen, a precursor or a large ligand, or was on Mo or a silicide.", "A random 162 steps were searched again on PET-MAD alone, about three times as hard and from another seed. In rev-vdW-DF2 its top was over 0.1 eV lower (about 14% of a typical barrier) in 24, and that much higher in 11. Only 10 of the lower ones were converged saddles that lead to the products, and those were at most 0.5 eV lower.", "As a test of the program alone, VASP made r²SCAN+rVV10 single points on the same structures for 1099 steps of smaller fragments without spin. Its barriers differed from our DFT code's by a mean 0.004 eV (0.6% of their mean size), and by at most 0.03."], "outcome": "The top is a saddle that was converged on DFT's forces, with a negative curvature along its mode. DFT relaxations from its two sides gave the structures before and after it. Those could stop at 0.05 eV/Å, so either may be a shelf and no true minimum.", "top_above_the_reactants_eV": {"rev-vdW-DF2": 0.53, "r²SCAN+rVV10": 0.7, "optB88-vdW": 0.5, "RPBE": 0.46, "range": "0.24 eV, 44% of their mean size (0.20 eV without RPBE)"}, "reaction_energy_eV": {"rev-vdW-DF2": -0.07, "r²SCAN+rVV10": 0.03, "optB88-vdW": -0.11, "RPBE": -0.29, "range": "0.32 eV, 256% of their mean size (0.14 eV without RPBE)", "signs": "too near zero to tell"}, "rates": {"about": "By transition-state theory, at kT/h over the highest in free energy of the top and the two sides, with no tunnelling, diffusion or count of equivalent paths. Where two fragments meet, a constant is per site, and is to be multiplied by both coverages. The adsorbate's atoms vibrate harmonically on a rigid slab, with imaginary modes and those under 50 cm⁻¹ raised to that, which understates the entropy of what is loosely bound.", "°C": [200, 300, 400], "forward": {"rev-vdW-DF2_zero_point_change_to_the_top_eV": -0.08, "rev-vdW-DF2_prefactor_over_the_top_at_300_°C_per_s": "2.8e+13", "log10_rate_constant_per_s": {"rev-vdW-DF2": [8.6, 9.5, 10.1], "r²SCAN+rVV10": [6.7, 7.9, 8.8], "optB88-vdW": [8.8, 9.7, 10.3], "RPBE": [9.2, 10.0, 10.6], "range": [2.5, 2.1, 1.8], "range_without_RPBE": [2.1, 1.8, 1.5]}}, "backward": {"rev-vdW-DF2_zero_point_change_to_the_top_eV": -0.02, "rev-vdW-DF2_prefactor_over_the_top_at_300_°C_per_s": "1.8e+12", "log10_rate_constant_per_s": {"rev-vdW-DF2": [6.1, 7.1, 7.9], "r²SCAN+rVV10": [5.3, 6.5, 7.4], "optB88-vdW": [5.9, 7.0, 7.8], "RPBE": [4.4, 5.8, 6.7], "range": [1.7, 1.3, 1.2], "range_without_RPBE": [0.8, 0.6, 0.5]}}}, "in_rev-vdW-DF2": {"apart": {"SiH2OCH3*": "O to 1 Hf; Si to 2 Hf and 1 Si; H to 1 Hf", "CH3O*": "O to 1 Hf", "SiH2*": "Si to 2 Hf and 1 Si; H to 1 Hf"}, "along_the_path": {"before": {"eV_against_the_top_on_the_structures_mesh": -0.47, "parting_O5–Si6_Å": 1.78, "bonded": "O to 1 Hf; Si to 3 Hf; H to 1 Hf"}, "top": {"eV_against_the_top_on_the_structures_mesh": 0.0, "parting_O5–Si6_Å": 2.53, "bonded": "O to 1 Hf; Si to 2 Hf; H to 1 Hf"}, "after": {"eV_against_the_top_on_the_structures_mesh": -0.44, "parting_O5–Si6_Å": 3.96, "bonded": "O to 1 Hf; Si to 2 Hf and 1 Si; H to 1 Hf"}}, "at_the_top": {"bonds_to_the_slab_Å": {"O5–Hf(s)": [2.0], "Si6–Hf(s)": [2.53, 2.98], "H7–Hf(s)": [2.09]}, "own_bonds_Å": {"C1–H2": 1.1, "C1–H3": 1.1, "C1–H4": 1.1, "C1–O5": 1.42, "Si6–H7": 1.62, "Si6–H8": 1.51}, "bader_charge_e": -0.88, "bader_charges_e": {"C1": 0.51, "H2": 0.01, "H3": 0.01, "H4": 0.01, "O5": -1.17, "Si6": 1.03, "H7": -0.66, "H8": -0.61}, "work_function_eV": {"clean": 4.4, "with_it": 4.19}, "d_band_centre_of_the_bonded_atoms_when_clean_eV": 1.4, "largest_move_of_a_slab_atom_Å": 0.41, "wavenumbers_cm-1": "179i 61 85 103 147 164 200 303 380 470 522 632 1051 1130 1139 1184 1417 1433 1438 1498 2063 2895 2963 2986", "structure_Å": "C1 0.00 0.00 2.88; H2 -0.85 0.68 3.05; H3 0.62 -0.05 3.79; H4 -0.40 -1.01 2.65; O5 0.79 0.47 1.80; Si6 2.91 -0.86 1.39; H7 2.48 -2.42 1.52; H8 3.01 -0.69 2.88; Hf(s) 0.66 1.19 -0.06; Hf(s) 3.61 -0.03 -0.90; Hf(s) 2.95 -3.29 -0.32"}}, "run_times": ["a search for a fragment's poses with the learned potential PET-MAD (56 atoms): 311 s on 16 vCPUs (AMD EPYC).", "a search for a step's saddles with the learned potential PET-MAD (56 atoms): 456 s on 16 vCPUs (AMD EPYC).", "rev-vdW-DF2 search for a saddle and its ends in our DFT code, with the learned potential PET-MAD choosing the steps, 2 runs (56 atoms): 313 to 676 s each on 16 vCPUs (AMD EPYC, Intel Xeon).", "rev-vdW-DF2 relaxation of a slab in our DFT code (48 atoms): 69 s on 16 vCPUs (Intel Xeon).", "rev-vdW-DF2 single point on a slab in our DFT code, with a search for lower electronic states, 3 runs (48 to 56 atoms): 25 to 257 s each on 16 vCPUs (AMD EPYC, Intel Xeon).", "r²SCAN+rVV10 single point on a slab in our DFT code, with a search for lower electronic states, 2 runs (48 to 56 atoms): 90 to 157 s each on 16 vCPUs (AMD EPYC, Intel Xeon).", "optB88-vdW single point on a slab in our DFT code, with a search for lower electronic states, 2 runs (48 to 56 atoms): 35 to 50 s each on 16 vCPUs (AMD EPYC).", "RPBE single point on a slab in our DFT code, with a search for lower electronic states, 2 runs (48 to 56 atoms): 24 to 61 s each on 16 vCPUs (AMD EPYC, Intel Xeon).", "searches for saddles and their ends with a learned potential, and not DFT (56 atoms): 17 s on one shared H100.", "rev-vdW-DF2 force constants of an adsorbate by finite differences in our DFT code, 2 runs (56 atoms): 255 to 361 s each on 16 vCPUs (AMD EPYC)."]}